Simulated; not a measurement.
{"formula": "C14H10F3NO", "space_group": "P-1", "property": "effective masses", "method": {"name": "r²SCAN+rVV10 without spin–orbit coupling or phonons, as the bare bands' conductivity masses, averaged over each edge's carriers at 300 K", "program": "The DFT code and BoltzTraP2 26.3.1"}, "notes": ["A carrier's mass is the harmonic mean over directions.", "The distance to the next band is the least at one k-point, among the states within 0.1 eV of the edge.", "A density-of-states mass gives the effective density of states at 300 K, and can lie under the conductivity mass where a band isn't parabolic.", "Values are capped at 50 mₑ. A heavier mass is only rough, and the interpolation's noise can make it far too light.", "Coordinates of k are in the reciprocal axes of the conventional cell.", "The remaining notes are on the crystal's structure and ground state.", "In a crystal of molecules, the gap in r²SCAN+rVV10 was typically 35 to 45% narrower than by G₀W₀ in our tests."], "caution": "Some of these results are doubtful; see the notes after them.", "values": {"electron_mass_mₑ": 6.0, "electron_masses_by_direction_mₑ": {"at 3° from a": 2.4, "at 10° from the normal to the ab plane": 13, "at 4° from the normal to the ac plane": "over 50"}, "electron_density_of_states_mass_mₑ": 8.2, "effective_density_of_conduction_states_at_300_K_per_cm3": 5.9e+20, "conduction_bottom_at": "near k = (0.49, 0.37, 0.54)", "distance_to_the_next_conduction_band_eV": 0.0, "hole_mass_mₑ": 15, "hole_masses_by_direction_mₑ": {"at 7° from a": 5.8, "at 8° from b": 36, "at 3° from the normal to the ab plane": "over 50"}, "hole_density_of_states_mass_mₑ": 10, "effective_density_of_valence_states_at_300_K_per_cm3": 8.1e+20, "valence_top_at": "zone-boundary point k = (0, 0, 0.5)", "distance_to_the_next_valence_band_eV": 0.0}, "structure": {"cell": {"a": 5.397, "b": 7.358, "c": 14.038, "alpha": 75.99, "beta": 81.54, "gamma": 89.23}, "sites": [["C", "2i", 0.0573, 0.1619, 0.3362], ["C", "2i", 0.0546, 0.7674, 0.8287], ["C", "2i", 0.1117, 0.1592, 0.2369], ["C", "2i", 0.1662, 0.7617, 0.6288], ["C", "2i", 0.1836, 0.6526, 0.2446], ["C", "2i", 0.1941, 0.6569, 0.3421], ["C", "2i", 0.277, 0.6922, 0.7935], ["C", "2i", 0.335, 0.6889, 0.694], ["C", "2i", 0.3485, 0.7411, 0.0651], ["C", "2i", 0.3777, 0.7342, 0.1703], ["C", "2i", 0.4012, 0.7396, 0.3657], ["C", "2i", 0.403, 0.1832, 0.7091], ["C", "2i", 0.4252, 0.7465, 0.4693], ["C", "2i", 0.415, 0.1837, 0.8071], ["H", "2i", 0.0094, 0.7674, 0.9063], ["H", "2i", 0.0252, 0.5857, 0.2265], ["H", "2i", 0.0458, 0.7713, 0.4959], ["H", "2i", 0.0418, 0.593, 0.3993], ["H", "2i", 0.19, 0.11, 0.3868], ["H", "2i", 0.2861, 0.1006, 0.2106], ["H", "2i", 0.2436, 0.1192, 0.69], ["H", "2i", 0.2654, 0.1194, 0.8653], ["H", "2i", 0.408, 0.6342, 0.8439], ["H", "2i", 0.5071, 0.6289, 0.6676], ["O", "2i", 0.3683, 0.2525, 0.5033], ["N", "2i", 0.2033, 0.7542, 0.5285], ["F", "2i", 0.1682, 0.8632, 0.0351], ["F", "2i", 0.2763, 0.5744, 0.0532], ["F", "2i", 0.4413, 0.2037, 0.9993]], "relaxed_in": "r²SCAN+rVV10", "starting_structure": "a measured one from the Crystallography Open Database"}, "ground_state": {"method": "r²SCAN+rVV10", "program": "dft", "energy_above_hull_meV_per_atom": 246, "magnetic_order": "none"}, "notes_on_the_results": {"notes": ["Electrons, whose edge lies at a point near k = (0.49, 0.37, 0.54): 2.43 mₑ at 3° from a, 12.8 at 10° from the normal to the ab plane and 72 at 4° from the normal to the ac plane, with a harmonic mean of 5.97. Their density-of-states mass, with all bands and valleys, is 8.24 mₑ. At the edge's own wavevector, the next band lies 0.03 eV higher. Among the states within 0.1 eV of the edge, that vertical distance falls to zero.", "Holes, whose edge lies at the zone-boundary point k = (0, 0, 0.5): 5.83 mₑ at 7° from a, 35.8 at 8° from b and 170 at 3° from the normal to the ab plane, with a harmonic mean of 14.6. Their density-of-states mass, with all bands and valleys, is 10.2 mₑ. At the edge's own wavevector, the next band lies 0.03 eV lower. Among the states within 0.1 eV of the edge, that vertical distance falls to zero.", "HSE06 puts the conduction bottom at zone-boundary point k = (0.5, 0.5, 0.5), so the electrons' masses may differ from these.", "The remaining notes are on the crystal's structure and ground state.", "Its volume ends 6% smaller than in the measured structure from which it began. The calculation leaves out thermal and zero-point expansion."], "on_the_method": {"known_error": "We have no test on crystals of molecules or on bands as narrow as its electrons' and holes', whose masses depend strongly on the functional, and whose real carriers often hop as small polarons."}}, "run_times": {"this_property": ["r²SCAN+rVV10 single point with band energies, 5 runs (58 atoms, 18 k-points): from 10 s (bands at 61 k-points) to 56 s (bands at 320 k-points) on 16 vCPUs, summing to 2.5 min.", "BoltzTraP2, band interpolation and Boltzmann transport (58 atoms, 4 bands, 322 irreducible k-points): 2 s on 4 vCPUs (AMD EPYC).", "Together these used 41 vCPU-minutes."]}}